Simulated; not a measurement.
{"formula": "Sr2Co(PO4)2", "space_group": "P2_1/c", "property": "Bader charges", "method": {"name": "r²SCAN+U (U = 2.3 eV on Co), with Bader's analysis of the density", "program": "our DFT code", "known_error": "In our tests on over 100 crystals, our DFT code's and VASP's mean charges of an element differed by 0.01 e in the median, and by about 0.3 e at most, in perchlorates, where our DFT code's match a calculation with all the electrons."}, "notes": ["A Bader charge is not an oxidation state: in a salt it's usually smaller, and in an alloy it also counts how the atoms share the space.", "Our own script averages the atoms' charges, and gives any maximum of the density on a bond between two like atoms of a non-metal or metalloid to those atoms.", "The remaining notes are on the crystal's structure and ground state.", "In our tests on oxides, the gap in r²SCAN with a U missed measured ones by 0.5 eV on average, and was about as often too wide as too narrow.", "r²SCAN+U can choose the wrong magnetic order, or give one to a crystal that really has none."], "caution": "The crystal's structure or ground state is in some doubt; see the notes after the results.", "values": {"mean_charges_e": {"Sr": 1.69, "Co": 1.46, "P": 3.86, "O": -1.57}, "mean_basin_volumes_Å3": {"Sr": 17.2, "Co": 9.9, "P": 2.8, "O": 15.7}}, "structure": {"cell": {"a": 11.716, "b": 10.018, "c": 9.068, "beta": 97.35}, "sites": [["Sr", "4e", 0.1515, 0.1497, 0.6677], ["Sr", "4e", 0.1896, 0.728, 0.3376], ["Sr", "4e", 0.4946, 0.6139, 0.6965], ["Co", "2a", 0, 0, 0], ["Co", "4e", 0.3239, 0.1092, 0.3734], ["P", "4e", 0.0417, 0.0699, 0.2928], ["P", "4e", 0.2868, 0.0729, 0.9903], ["P", "4e", 0.3737, 0.6032, 0.0645], ["O", "4e", 0.0207, 0.1549, 0.1452], ["O", "4e", 0.0576, 0.575, 0.7393], ["O", "4e", 0.0657, 0.5843, 0.1296], ["O", "4e", 0.1485, 0.124, 0.3898], ["O", "4e", 0.165, 0.0199, 0.9318], ["O", "4e", 0.2951, 0.7106, 0.1154], ["O", "4e", 0.2918, 0.1281, 0.1478], ["O", "4e", 0.3161, 0.1864, 0.8848], ["O", "4e", 0.3412, 0.0414, 0.6041], ["O", "4e", 0.3605, 0.6043, 0.8913], ["O", "4e", 0.3735, 0.5389, 0.4723], ["O", "4e", 0.5022, 0.132, 0.3637]], "relaxed_in": "r²SCAN+U (U = 2.3 eV on Co)", "starting_structure": "a measured one from the Crystallography Open Database"}, "ground_state": {"method": "r²SCAN+U", "program": "our DFT code", "energy_above_hull_meV_per_atom": 0, "magnetic_order": "ferrimagnetic", "kind_of_order_is_decided_in_this_method": false}, "notes_on_the_results": {"notes": ["The remaining notes are on the crystal's structure and ground state.", "The magnetic order is undecided, since the lowest states are too close to rank with confidence."]}, "run_times": {"this_property": ["Our DFT code, r²SCAN+U single point with Bader charges (78 atoms, 40 k-points, spin-polarised): 11 min on 16 vCPUs (AMD EPYC)."]}}